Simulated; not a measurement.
{"formula": "Sr4Pt2Au", "space_group": "R-3m", "property": "electric field gradients and quadrupole couplings", "method": {"name": "r²SCAN", "program": "dft", "known_error": "These runs use's own PAW data, which differ from the ground state's."}, "notes": ["The gradients are for atoms at rest. Vzz is the tensor's principal value of largest size. A coupling is the size of eQVzz/h, for the isotope's tabulated quadrupole moment Q (Stone, IAEA, INDC(NDS)-0833, 2021). A site's number counts its element's sites in the structure's order.", "Spin–orbit coupling is left out, which can move the gradients at and beside Pt and Au. In our tests it moved some heavy elements' by next to nothing, and Bi's in Bi₂Se₃ by over half.", "We haven't compared a gradient at Pt with measurement, so the known error doesn't cover it."], "caution": "Some of these results are doubtful; see the notes after them.", "values": {"sites": {"Sr1": {"Vzz_1e21_V_per_m2": -2.79, "asymmetry": 0.0, "isotope": "87Sr", "quadrupole_coupling_size_MHz": 20.6, "highest_NQR_line_MHz": 3.43}, "Sr2": {"Vzz_1e21_V_per_m2": 2.76, "asymmetry": 0.0, "isotope": "87Sr", "quadrupole_coupling_size_MHz": 20.3, "highest_NQR_line_MHz": 3.39}, "Pt": {"Vzz_1e21_V_per_m2": -2.71, "asymmetry": 0.0}, "Au": {"Vzz_1e21_V_per_m2": -2.19, "asymmetry": 0.0, "Vzz_axis": "along c (towards a neighbouring Sr)", "isotope": "197Au", "quadrupole_coupling_size_MHz": 28.9, "highest_NQR_line_MHz": 14.5}}}, "structure": {"cell": {"a": 5.229, "c": 25.765}, "sites": [["Sr", "6c", 0, 0, 0.1257], ["Sr", "6c", 0, 0, 0.376], ["Pt", "6c", 0, 0, 0.249], ["Au", "3a", 0, 0, 0]], "relaxed_in": "r²SCAN", "starting_structure": "a calculated one from the Alexandria database"}, "ground_state": {"method": "r²SCAN", "program": "dft", "energy_above_hull_meV_per_atom": 59, "magnetic_order": "none"}, "notes_on_the_results": {"notes": ["By Löwdin's projections in the DFT code, Au's d orbitals hold 9.69 electrons, and dxy + dx²−y² − (dxz + dyz)/2 − dz² is 0.00, with z along the axis of Vzz. These counts move charge from anions to cations, so they compare only between sites with like neighbours, and to about 0.03 electron. A positive imbalance makes Vzz more positive, but uneven p orbitals, which aren't counted, often outweigh it.", "The gradient at Pt is what is left of large parts that cancel.", "The gradient at Au is less sure than the known error says. Those of linear gold(I) were 11 to 38% too small, and those of square-planar gold(III) up to 1.9 mm/s off, most of all where the measured one is near zero.", "At Sr1, Sr2 and Pt, a coarser mesh of k-points may change the gradient by up to a quarter, or by 0.04 × 10²¹ V/m² where it is small."]}, "run_times": {"this_property": ["r²SCAN single point with electric field gradients (7 atoms, 2,048 k-points): 2.0 min on 4 vCPUs (Intel Xeon).", "r²SCAN single point with electric field gradients on a coarser k-mesh as a check (7 atoms, 864 k-points): 43 s on 4 vCPUs (Intel Xeon).", "r²SCAN single point (7 atoms, 500 k-points): 20 s on 4 vCPUs (AMD EPYC).", "Together these used 12 vCPU-minutes."]}}